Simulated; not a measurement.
{"formula": "AgMnSnS4", "space_group": "Imma", "property": "dielectric response", "method": {"name": "PBEsol+U (U = 3.9 eV on Mn) perturbation theory, at 0 K", "program": "dft", "known_error": "In our tests of PBEsol on magnetic insulators, nearly all with a U, the electronic permittivity was typically 17% above the measured one (17 crystals, whose mean errors ran from 5 to 40%), and the static one typically 15% off, mostly too high, and at worst by about 43% (19, many measured at room temperature)."}, "notes": ["The values leave out spin–orbit coupling.", "The remaining notes are on the crystal's structure and ground state.", "r²SCAN can choose the wrong magnetic order, or give one to a crystal that really has none."], "caution": "The crystal's structure or ground state is in some doubt; see the notes after the results.", "structure": {"cell": {"a": 7.153, "b": 7.399, "c": 11.099}, "sites": [["Ag", "4e", 0, 0.25, 0.6473], ["Mn", "4c", 0.25, 0.25, 0.25], ["Sn", "4a", 0, 0, 0], ["S", "8h", 0, 0.0335, 0.2354], ["S", "8i", 0.244, 0.25, 0.0084]], "relaxed_in": "r²SCAN", "starting_structure": "a calculated one from the Alexandria database"}, "values": {"static_permittivity": null, "electronic_permittivity": null, "ionic_permittivity": null, "refractive_index": null, "principal_refractive_indices": null, "birefringence": null, "reflectance_below_the_gap": null, "electronic_polarisability_Å3_per_formula_unit": null, "static_permittivity_tensor": null, "electronic_permittivity_tensor": null, "born_charges_e": null, "infrared_active_frequencies_cm-1": null, "permittivity_that_each_adds": null, "other_optical_frequencies_cm-1": null, "highest_polar_longitudinal_frequency_cm-1": null}, "ground_state": {"method": "r²SCAN", "program": "dft", "energy_above_hull_meV_per_atom": 0, "magnetic_order": "antiferromagnetic"}, "notes_on_the_results": {"notes": ["No permittivity is given. In r²SCAN the gap is under 0.3 eV, so the crystal was relaxed again in PBEsol+U, with a U of 3.9 eV on Mn. These results are for that crystal, and the structure that is given is the one from which it began. The new cell is 0.9% smaller. In PBEsol+U the crystal has no gap, so it screens a steady field completely.", "The remaining notes are on the crystal's structure and ground state.", "Calculated moments can open a gap as narrow as this crystal's in one that is really a metal, as r²SCAN's do in TaSe₂, though a real gap may also be wider."]}, "run_times": {"this_property": ["r²SCAN+U single point, 4 runs (14 atoms, spin-polarised): from 10 s (16 k-points, light settings) to 17 s (32 k-points) on 4 vCPUs (AMD EPYC), summing to 50 s.", "r²SCAN+U single point, 2 runs (14 atoms, spin-polarised): 14 s (128 k-points) and 23 s (300 k-points) on 16 vCPUs (AMD EPYC).", "r²SCAN+U search for the lowest filling of the orbitals, 2 runs (14 atoms, 2×2×2 k-mesh, spin-polarised, light settings): 15 s each on 4 vCPUs (AMD EPYC).", "r²SCAN+U relaxation (14 atoms, 72 k-points, spin-polarised, 6 steps): 12 s on 16 vCPUs (AMD EPYC).", "PBEsol+U single point, 4 runs (14 atoms, spin-polarised): from 9 s (16 k-points, light settings) to 14 s (32 k-points) on 4 vCPUs (AMD EPYC), summing to 46 s.", "PBEsol+U single point (14 atoms, 300 k-points, spin-polarised): 22 s on 16 vCPUs (AMD EPYC).", "PBEsol+U search for the lowest filling of the orbitals, 2 runs (14 atoms, 2×2×2 k-mesh, spin-polarised, light settings): 8 to 9 s each on 4 vCPUs (AMD EPYC).", "PBEsol+U relaxation, 2 runs (14 atoms, spin-polarised): 20 s (72 k-points, 7 steps) and 23 s (5×5×5 k-mesh, 5 steps) on 16 vCPUs (AMD EPYC).", "PBEsol+U single point with band energies, 3 runs (14 atoms, 300 k-points, spin-polarised): from 31 s (bands at 52 k-points) to 51 s (bands at 239 k-points) on 16 vCPUs (AMD EPYC), summing to 1.9 min.", "Together these used 71 vCPU-minutes."]}}